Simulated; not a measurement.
{"formula": "Sr2Cu4Ga3Ge", "space_group": "P-4m2", "property": "optical response and colour of a metal", "method": {"name": "r²SCAN", "program": "dft", "known_error": "In our tests on 21 metals, its reflectance near 633 nm missed the measured one by 4 percentage points in the median, but by 19 to 28 in copper, TiN and AuAl₂, and in an earlier test by 38 in VN."}, "notes": ["The spectrum is that of independent particles, without local fields or spin–orbit coupling. The free electrons' damping isn't calculated, but taken as 0.1 eV. The transitions between bands are smeared by 0.1 eV, and their lifetimes, which would smooth peaks and dips, are left out.", "A reflectance is a flat surface's at normal incidence, and the colour is that of its mirror reflection in daylight. They and ε are means over polarisations. The film is free-standing and has that mean ε, and the sunlight is AM1.5G. The sphere is far smaller than the wavelength, and a value for a range is a mean over photon energy.", "r²SCAN puts the filled d bands of Cu too high, so any transitions from them begin too low, in a true metal by some tenths of an eV.", "The lowest plasmon is taken as the first energy at which ε₁ rises through zero with an ε₂ under 2, or under 5 if that zero is sharp. The strongest peak of energy loss can lie far higher. Over 8 eV ε₁ often grazes zero, so the plasmon can be many eV wide, and another zero could have counted. Its energy hasn't been tested against measurement."], "structure": {"cell": {"a": 4.3, "c": 10.115}, "sites": [["Sr", "2g", 0, 0.5, 0.2499], ["Cu", "1a", 0, 0, 0], ["Cu", "1b", 0.5, 0.5, 0], ["Cu", "2g", 0, 0.5, 0.6291], ["Ga", "1c", 0.5, 0.5, 0.5], ["Ga", "2g", 0, 0.5, 0.8828], ["Ge", "1d", 0, 0, 0.5]], "relaxed_in": "r²SCAN", "starting_structure": "a calculated one from the Alexandria database"}, "values": {"unscreened_plasma_energy_of_free_electrons_eV": 5.01, "least_unscreened_plasma_energy_over_polarisations_eV": 2.77, "polarisation_of_plasmon_and_onset": "across c", "lowest_plasmon_eV": 12.89, "interband_onset_eV": null, "reflectance_percent": {"450 nm": 60, "550 nm": 68, "633 nm": 74, "650 nm": 74}, "permittivity_at_633_nm": {"ε1": -15, "ε2": 14}, "interband_ε2": {"0.5 eV": 71, "0.75 eV": 56, "1 eV": 33, "1.25 eV": 29, "1.5 eV": 29, "2 eV": 13, "3 eV": 5.3, "5 eV": 6.5}, "plasmonic_quality_−ε1/ε2_at_633_nm": 1.1, "colour_CIELAB": {"L*": 86, "a*": 1, "b*": 8, "C*": 8}, "sunlight_absorbed_by_an_opaque_piece_percent": 30, "daylight_through_a_10_nm_film_percent": 34, "width_of_hyperbolic_range_eV": 0.0, "absorption_of_a_small_sphere_in_water_um2_per_um3": {"400 to 700 nm": 28, "700 to 1350 nm": 4.0}, "mean_interband_ε2_from_800_to_2500_nm": 43}, "ground_state": {"method": "r²SCAN", "program": "dft", "energy_above_hull_meV_per_atom": 77, "magnetic_order": "none"}, "notes_on_the_results": {"notes": ["The free electrons' plasma energy is 5.01 eV (5.8 across c and 2.8 along c). The plasmon is given for light polarised across c, where the crystal conducts best. With the transitions between bands, the lowest plasmon lies at 12.89 eV, where that polarisation's ε₁ rises through zero and ε₂, with the free electrons' part, is 0.55.", "Up to 8 eV, the mean ε₂ of the transitions between bands has a local peak of 8.8 at 4.5 eV. For light polarised across c, the ε₂ of the transitions between bands is already over 1 at 0.3 eV, the lowest energy that is looked at, so no onset is given. A clear window, in which it stays under 1 just above the plasmon, is looked for only where the plasmon lies under 5 eV.", "At 633 nm, depending on the polarisation, it reflects 75% across c and 71% along c, a contrast of 5 points by the unrounded values.", "Between 0.5 and 5 eV, a small sphere of it in water absorbs with its most prominent peak at 3.04 eV, where its cross-section for each volume is 60 μm² per μm³ and ε is −1.9 + 3.6i for the polarisation that absorbs most. By 5 eV that cross-section has risen further, to 83. The sphere's plasmon needs ε₁ near −3.5 and a small ε₂.", "From 3.23 eV to 4.56 eV, ε₁ is negative for one polarisation and positive for another, and that is the widest of several such stretches. But to count as hyperbolic it has to be larger in size than ε₂ in both, and no such range is 0.05 eV wide. Within that stretch it comes nearest at 3.36 eV, where ε is −2.2 + 6.1i across c and 1.4 + 3.7i along c."]}, "run_times": {"this_property": ["r²SCAN single point with independent-particle optics (10 atoms, 294 k-points, 147-point k-mesh for the optics, 143 bands, k·p interpolation between the k-points): 1.8 min on 4 vCPUs (AMD EPYC)."]}}